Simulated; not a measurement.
{"series": "Guests making the same hops into vacancies of amorphous Ta₄₀W₃₅Si₂₅, in which only the guest changes", "guest": "Ru", "host": "amorphous Ta₄₀W₃₅Si₂₅", "what": "One Ru atom on a site of Ta or W, hopping into a vacancy of that site's element beside it. A real glass needn't diffuse by vacancies, which can close up, above all when it's warm.", "method": "Plane-wave PAW DFT in our DFT code, in neutral cells at the host's own lattice, with a Gaussian smearing of 0.1 eV and no vibrational terms. r²SCAN relaxed the atoms to about 0.025 eV/Å, and ran climbing-image elastic bands to 0.06, at the one k-point (¼, ¼, ¼) and without the program's default test that a top has only one unstable direction. Its energies are single points with a search for lower electronic states, on a shifted 2×2×2 mesh, with a smooth cutoff centred on 510 eV, and are extrapolated to no smearing. PBEsol and RPBE have the same structures, scaled to the host's volume in that functional, with no relaxation or search of their own, so a very low barrier can come out negative. They start from r²SCAN's state, or for a foreign guest from V to Ni afresh, with a moment on it.", "search": "The learned potential PET-MAD-S 1.6 tried 24 random vacancies, each with up to three of its nearest like atoms. 22 stayed open at both ends of a hop with a barrier, and each took its easiest such hop. r²SCAN ran 12 of them for the host's own atom, and these are among those that it confirmed. So they aren't a fair sample of all its sites, and probably favour that atom over a guest. A guest starts from that atom's band. The potential also relaxed three bowed paths for it, and r²SCAN ran the lowest that went another way, if that was about as low. Other neighbours' hops, and the vacancy's way back round the guest, weren't tried.", "definitions": "The substitution energy is that of exchanging a host atom for the guest, with both elements as reservoirs. It and the binding count from any lower state to which the host relaxed once its atom was put back (host_settled_by_eV). A vacancy's formation energy is against its own element too. The binding is positive where the guest makes the vacancy cheaper to form. The barrier is the path's top over its start. The activation over the host's own atom is the guest's barrier, less that atom's on the same hop and less the binding. An element's reference is its crystal, relaxed in each functional: hexagonal close-packed Ru; body-centred cubic Ta; body-centred cubic W. A rate is (kT/h) exp(−barrier/kT), with that prefactor assumed, for a guest that is already at the start. It ignores the hop back, and so is no rate of diffusion. Neighbours lie within 0.45 Å of the sum of the two covalent radii. Charges and volumes are Bader's, and are null where the program warned of unstable basins at or beside the guest, and for Be, whose charges proved erratic. Moments are Hirshfeld's, and in a host that is otherwise no magnet a small one on the cell alone may be an artefact. atoms_near lists those within 3.6 Å of the guest, by their x, y and z from it in Å. band is at the one k-point, and gives each image's distance of the guest from its start in Å, and its energy in eV. Of the other bands, an unfinished one was usually stopped as too high, so its top is no saddle, and one to no well ends under 0.05 eV below its top. band's_warnings are the program's own codes. estimated_change_at_a_relaxed_volume_eV comes from the pressures and the bulk modulus, and isn't included in any value.", "lab_check": "This sort of host hasn't been checked. In metallic glasses, changes between guests in the main method's mean activation over the host's own atom missed those in measured activation energies of diffusion by 105% of their size.", "known_errors": "Sites differ, and one guest's barriers in one host scatter by a median 60% of their mean. A missed path leaves a barrier too high. Twice as many bowed paths from another seed moved 48 barriers by a mean of 0.000 eV (0.0% of their mean size). Going from the one k-point to the mesh moved 1309 barriers of voids and vacancies by a mean of 0.05 eV (5% of their mean size), and a 3×3×3 mesh then moved 16 voids' barriers by a mean of 0.02 eV (1% of their mean size). VASP's r²SCAN, on the same structures, differed from 23 barriers by a mean of 0.005 eV (0.5% of their mean size). The test of a top's order left 13 voids' barriers unchanged, 12 of them in metallic glasses. Three more, in trial cells of nitrides, gave no comparison, as the repeat found a lower start. No larger cell was tried.", "the_host": {"cells": "3 periodic cells with no surface, chosen from four or five for a low energy and no strong Bragg peak, though so small a cell can be partly ordered or demixed. Learned potentials quenched them from the melt (NEP89, under 1 GPa, at about 4 and 60 K/ps). The learned PET-MAD-S 1.6 annealed each briefly and kept whichever of 570 or more local disturbances, swaps of unlike atoms among them, lowered it, and r²SCAN relaxed it to about zero stress. Such a glass can still settle further, and a deposited film can be more porous, less pure or crystalline.", "atoms_in_a_cell": {"Si": 25, "Ta": 40, "W": 35}, "in_r²SCAN_without_spin": {"density_g_cm3": 14.7, "one_cell's_rough_bulk_modulus_GPa": 240, "states_at_the_Fermi_level_per_eV_and_atom": 0.52, "mean_Bader_charges_e": {"Si": -0.92, "Ta": 0.78, "W": -0.23}}}, "over_the_hops": {"on_Ta_sites": {"substitution_energy_eV": {"count": 2, "mean": {"r²SCAN": 0.04, "PBEsol": 0.03, "RPBE": -0.02}, "r²SCAN's_range": [-0.36, 0.45], "r²SCAN's_standard_error": 0.41, "methods'_agreement_beyond_0.05_eV": {"on_each_member's_sign": {"agree": 2, "disagree": 0}, "on_each_pair's_order": {"agree": 1, "disagree": 0}}}, "binding_to_the_vacancy_eV": {"count": 2, "mean": {"r²SCAN": -0.17, "PBEsol": -0.13, "RPBE": -0.12}, "r²SCAN's_range": [-0.26, -0.08], "r²SCAN's_standard_error": 0.09, "methods'_agreement_beyond_0.05_eV": {"on_each_member's_sign": {"agree": 1, "disagree": 0, "too_close_to_tell": 1}, "on_each_pair's_order": {"agree": 1, "disagree": 0}}}, "barrier_eV": {"count": 2, "mean": {"r²SCAN": 1.12, "PBEsol": 1.11, "RPBE": 1.03}, "r²SCAN's_range": [1.05, 1.19], "r²SCAN's_standard_error": 0.07, "methods'_agreement_beyond_0.05_eV": {"on_each_member's_sign": {"agree": 2, "disagree": 0}, "on_each_pair's_order": {"agree": 1, "disagree": 0}}}, "activation_over_the_host's_own_atom_eV": {"count": 2, "mean": {"r²SCAN": 0.35, "PBEsol": 0.36, "RPBE": 0.32}, "r²SCAN's_range": [-0.28, 0.98], "r²SCAN's_standard_error": 0.63, "methods'_agreement_beyond_0.05_eV": {"on_each_member's_sign": {"agree": 2, "disagree": 0}, "on_each_pair's_order": {"agree": 1, "disagree": 0}}}}, "on_W_sites": {"substitution_energy_eV": {"count": 2, "mean": {"r²SCAN": -0.85, "PBEsol": -0.77, "RPBE": -0.81}, "r²SCAN's_range": [-0.91, -0.8], "r²SCAN's_standard_error": 0.06, "methods'_agreement_beyond_0.05_eV": {"on_each_member's_sign": {"agree": 2, "disagree": 0}, "on_each_pair's_order": {"agree": 1, "disagree": 0}}}, "binding_to_the_vacancy_eV": {"count": 2, "mean": {"r²SCAN": 0.17, "PBEsol": 0.15, "RPBE": 0.13}, "r²SCAN's_range": [0.14, 0.19], "r²SCAN's_standard_error": 0.02, "methods'_agreement_beyond_0.05_eV": {"on_each_member's_sign": {"agree": 2, "disagree": 0}, "on_each_pair's_order": {"agree": 0, "disagree": 0, "too_close_to_tell": 1}}}, "barrier_eV": {"count": 2, "mean": {"r²SCAN": 1.28, "PBEsol": 1.28, "RPBE": 1.17}, "r²SCAN's_range": [0.23, 2.34], "r²SCAN's_standard_error": 1.05, "methods'_agreement_beyond_0.05_eV": {"on_each_member's_sign": {"agree": 2, "disagree": 0}, "on_each_pair's_order": {"agree": 1, "disagree": 0}}}, "activation_over_the_host's_own_atom_eV": {"count": 2, "mean": {"r²SCAN": -0.44, "PBEsol": -0.36, "RPBE": -0.38}, "r²SCAN's_range": [-0.62, -0.25], "r²SCAN's_standard_error": 0.19, "methods'_agreement_beyond_0.05_eV": {"on_each_member's_sign": {"agree": 2, "disagree": 0}, "on_each_pair's_order": {"agree": 1, "disagree": 0}}}}}, "hops": [{"hop": 1, "cell": 1, "between_sites_of": "Ta", "barrier_eV": {"r²SCAN": 1.19, "PBEsol": 1.15, "RPBE": 1.09}, "end_over_start_eV": {"r²SCAN": -0.15, "PBEsol": -0.14, "RPBE": -0.15}, "substitution_energy_eV": {"r²SCAN": -0.36, "PBEsol": -0.34, "RPBE": -0.39}, "binding_to_the_vacancy_eV": {"r²SCAN": -0.26, "PBEsol": -0.25, "RPBE": -0.22}, "activation_over_the_host's_own_atom_eV": {"r²SCAN": 0.98, "PBEsol": 0.99, "RPBE": 0.9}, "barrier_of_the_host's_own_atom_eV": {"r²SCAN": 0.47, "PBEsol": 0.41, "RPBE": 0.42}, "vacancy's_formation_energy_with_no_guest_eV": {"r²SCAN": 3.08, "PBEsol": 3.1, "RPBE": 2.87}, "log10_of_the_hop's_rate_per_s": {"100 °C": {"r²SCAN": -3.2, "PBEsol": -2.6, "RPBE": -1.9, "spread": 1.3}, "400 °C": {"r²SCAN": 4.2, "PBEsol": 4.6, "RPBE": 5.0, "spread": 0.8}}, "in_r²SCAN": {"with_no_vacancy": {"distance_from_the_site_Å": 0.1, "neighbours": {"Si": {"count": 3, "shortest_Å": 2.36, "mean_Å": 2.55}, "Ta": {"count": 6, "shortest_Å": 2.79, "mean_Å": 3.01}, "W": {"count": 4, "shortest_Å": 2.75, "mean_Å": 2.98}}, "charge_e": -0.91, "volume_Å³": 17.7, "moment_μB": 0.0}, "at_the_start": {"neighbours": {"Si": {"count": 4, "shortest_Å": 2.34, "mean_Å": 2.62}, "Ta": {"count": 5, "shortest_Å": 2.89, "mean_Å": 3.05}, "W": {"count": 4, "shortest_Å": 2.77, "mean_Å": 2.99}}, "charge_e": -0.77, "volume_Å³": 18.2, "moment_μB": 0.0, "atoms_near": "Si -1.89 0.59 1.25; Si 2.46 0.01 -0.76; Si -1.07 -0.03 -2.54; W 1.60 2.26 -0.08; Si 0.26 -1.90 2.03; Ta 2.26 -0.12 1.79; Ta -1.21 2.48 -1.00; Ta 1.58 -2.47 -0.22; W 1.07 1.20 -2.49; Ta -1.87 -2.26 0.44; W -2.87 -0.21 -0.97; W -0.12 0.42 3.17; Ta -0.74 2.80 1.96"}, "at_the_top": {"neighbours": {"Si": {"count": 3, "shortest_Å": 2.45, "mean_Å": 2.6}, "Ta": {"count": 4, "shortest_Å": 2.68, "mean_Å": 3.15}, "W": {"count": 2, "shortest_Å": 2.67, "mean_Å": 2.75}}, "charge_e": -0.52, "volume_Å³": 19.6, "moment_μB": 0.0, "atoms_near": "Si -1.26 1.29 -1.66; Si 2.42 0.81 0.56; W 1.13 2.06 -1.28; Ta 1.66 -1.68 1.26; Si -0.28 -2.71 -0.15; W -2.74 0.65 0.24; Ta -1.78 -1.42 1.71; Si -1.59 1.44 2.38; Ta -1.09 3.33 0.22; Si 0.30 -0.98 3.43; Ta -2.67 -2.13 -1.06"}, "moving_most_across_the_top": "the guest", "at_the_end": {"neighbours": {"Si": {"count": 2, "shortest_Å": 2.45, "mean_Å": 2.48}, "Ta": {"count": 5, "shortest_Å": 2.91, "mean_Å": 3.23}, "W": {"count": 6, "shortest_Å": 2.64, "mean_Å": 3.02}}, "charge_e": -0.6, "volume_Å³": 19.3, "moment_μB": 0.0}, "jump_Å": 3.0, "neighbours_left_behind": 8, "other_atoms_that_moved_over_1_Å": [], "band": [[0.0, 0.0], [0.5, 0.16], [1.0, 0.53], [1.5, 1.11], [2.2, 0.42], [2.7, 0.06], [3.0, -0.07]], "moved_with_spin": false, "rise_in_the_cell's_pressure_from_start_to_top_GPa": -0.03, "estimated_change_at_a_relaxed_volume_eV": {"barrier": 0.0}}}, {"hop": 2, "cell": 1, "between_sites_of": "W", "barrier_eV": {"r²SCAN": 0.23, "PBEsol": 0.19, "RPBE": 0.19}, "end_over_start_eV": {"r²SCAN": -1.16, "PBEsol": -1.27, "RPBE": -1.12}, "substitution_energy_eV": {"r²SCAN": -0.91, "PBEsol": -0.84, "RPBE": -0.88}, "binding_to_the_vacancy_eV": {"r²SCAN": 0.14, "PBEsol": 0.1, "RPBE": 0.1}, "activation_over_the_host's_own_atom_eV": {"r²SCAN": -0.25, "PBEsol": -0.15, "RPBE": -0.18}, "barrier_of_the_host's_own_atom_eV": {"r²SCAN": 0.33, "PBEsol": 0.24, "RPBE": 0.26}, "vacancy's_formation_energy_with_no_guest_eV": {"r²SCAN": 2.27, "PBEsol": 2.39, "RPBE": 2.11}, "log10_of_the_hop's_rate_per_s": {"100 °C": {"r²SCAN": 9.8, "PBEsol": 10.3, "RPBE": 10.4, "spread": 0.6}, "400 °C": {"r²SCAN": 11.4, "PBEsol": 11.7, "RPBE": 11.7, "spread": 0.3}}, "in_r²SCAN": {"with_no_vacancy": {"distance_from_the_site_Å": 0.2, "neighbours": {"Si": {"count": 3, "shortest_Å": 2.3, "mean_Å": 2.49}, "Ta": {"count": 5, "shortest_Å": 2.53, "mean_Å": 2.92}, "W": {"count": 4, "shortest_Å": 2.84, "mean_Å": 3.05}}, "charge_e": -1.12, "volume_Å³": 17.9, "moment_μB": 0.0}, "at_the_start": {"neighbours": {"Si": {"count": 3, "shortest_Å": 2.29, "mean_Å": 2.48}, "Ta": {"count": 5, "shortest_Å": 2.51, "mean_Å": 2.92}, "W": {"count": 3, "shortest_Å": 2.96, "mean_Å": 3.12}}, "charge_e": -1.09, "volume_Å³": 19.7, "moment_μB": 0.0, "atoms_near": "Si -0.48 0.28 -2.22; Ta 1.57 0.16 1.95; Si -2.19 1.32 0.19; Si 1.68 1.96 -0.18; Ta -1.63 -0.64 1.95; Ta -0.98 -2.53 -0.57; W -0.49 2.73 -1.04; Ta -0.69 2.28 2.06; W 0.57 -2.37 2.01; W -3.11 -0.85 -0.44; Ta 2.05 0.97 -2.73"}, "at_the_top": {"neighbours": {"Si": {"count": 2, "shortest_Å": 2.29, "mean_Å": 2.39}, "Ta": {"count": 6, "shortest_Å": 2.47, "mean_Å": 3.01}, "W": {"count": 3, "shortest_Å": 3.1, "mean_Å": 3.18}}, "charge_e": -1.06, "volume_Å³": 20.4, "moment_μB": 0.0, "atoms_near": "Si -1.22 0.46 -1.88; Ta 1.00 0.40 2.22; Si 1.09 2.24 0.07; Ta -1.49 -2.25 -0.38; Ta -2.16 -0.33 2.08; Ta 1.37 1.21 -2.41; W -0.01 -2.13 2.25; W -1.10 2.90 -0.77; W 3.14 0.57 0.50; Ta 0.18 -1.86 -2.67; Si -2.90 1.60 0.44; Ta -1.27 2.47 2.23"}, "moving_most_across_the_top": "the guest", "at_the_end": {"neighbours": {"Si": {"count": 1, "shortest_Å": 2.55, "mean_Å": 2.55}, "Ta": {"count": 6, "shortest_Å": 2.59, "mean_Å": 2.95}, "W": {"count": 4, "shortest_Å": 2.74, "mean_Å": 2.9}}, "charge_e": -0.96, "volume_Å³": 19.3, "moment_μB": 0.0}, "jump_Å": 2.86, "neighbours_left_behind": 8, "other_atoms_that_moved_over_1_Å": [], "band": [[0.0, 0.0], [0.7, 0.29], [1.3, -0.3], [1.6, -0.82], [1.8, -1.02], [2.1, -1.01], [2.6, -1.04], [2.9, -1.27]], "moved_with_spin": false, "rise_in_the_cell's_pressure_from_start_to_top_GPa": -0.35, "estimated_change_at_a_relaxed_volume_eV": {"barrier": -0.02}}}, {"hop": 3, "cell": 2, "between_sites_of": "W", "barrier_eV": {"r²SCAN": 2.34, "PBEsol": 2.36, "RPBE": 2.16}, "end_over_start_eV": {"r²SCAN": 0.47, "PBEsol": 0.57, "RPBE": 0.46}, "substitution_energy_eV": {"r²SCAN": -0.8, "PBEsol": -0.7, "RPBE": -0.74}, "binding_to_the_vacancy_eV": {"r²SCAN": 0.19, "PBEsol": 0.2, "RPBE": 0.16}, "activation_over_the_host's_own_atom_eV": {"r²SCAN": -0.62, "PBEsol": -0.57, "RPBE": -0.59}, "barrier_of_the_host's_own_atom_eV": {"r²SCAN": 2.77, "PBEsol": 2.74, "RPBE": 2.59}, "vacancy's_formation_energy_with_no_guest_eV": {"r²SCAN": 1.08, "PBEsol": 1.14, "RPBE": 1.03}, "log10_of_the_hop's_rate_per_s": {"100 °C": {"r²SCAN": -18.7, "PBEsol": -19.0, "RPBE": -16.3, "spread": 2.7}, "400 °C": {"r²SCAN": -4.3, "PBEsol": -4.5, "RPBE": -3.0, "spread": 1.5}}, "in_r²SCAN": {"with_no_vacancy": {"distance_from_the_site_Å": 0.2, "neighbours": {"Si": {"count": 2, "shortest_Å": 2.51, "mean_Å": 2.67}, "Ta": {"count": 6, "shortest_Å": 2.61, "mean_Å": 2.88}, "W": {"count": 4, "shortest_Å": 2.61, "mean_Å": 2.85}}, "charge_e": -1.03, "volume_Å³": 18.0, "moment_μB": 0.0}, "at_the_start": {"neighbours": {"Si": {"count": 2, "shortest_Å": 2.4, "mean_Å": 2.57}, "Ta": {"count": 6, "shortest_Å": 2.63, "mean_Å": 2.86}, "W": {"count": 3, "shortest_Å": 2.57, "mean_Å": 2.77}}, "charge_e": -1.2, "volume_Å³": 18.3, "moment_μB": 0.0, "atoms_near": "Si -0.66 -2.30 -0.20; W 1.77 0.74 1.71; Ta -1.60 0.18 -2.08; Si 2.61 0.48 -0.67; W -1.92 2.01 0.31; Ta -2.47 -0.82 1.07; Ta 1.97 -2.01 0.35; Ta 0.48 2.51 -1.28; W -0.71 1.05 2.65; Ta 1.24 -0.10 -2.68; Ta -0.03 -1.83 2.44; Si 0.39 2.97 1.25"}, "at_the_top": {"neighbours": {"Si": {"count": 1, "shortest_Å": 2.35, "mean_Å": 2.35}, "Ta": {"count": 6, "shortest_Å": 2.48, "mean_Å": 2.86}, "W": {"count": 1, "shortest_Å": 2.76, "mean_Å": 2.76}}, "charge_e": -1.07, "volume_Å³": 19.9, "moment_μB": 0.0, "atoms_near": "Si -0.94 -1.21 1.77; Ta 1.14 1.58 -1.53; Ta -1.88 1.59 -0.58; Ta 1.75 -0.68 1.95; W 1.92 -1.20 -1.57; Ta 0.08 -2.88 -0.21; Si 2.37 1.74 0.74; Si -1.76 -1.95 -1.93; Ta -0.65 0.44 -3.16; Ta -3.08 -1.17 0.13"}, "moving_most_across_the_top": "the guest", "at_the_end": {"neighbours": {"Si": {"count": 3, "shortest_Å": 2.36, "mean_Å": 2.55}, "Ta": {"count": 6, "shortest_Å": 2.66, "mean_Å": 2.87}, "W": {"count": 2, "shortest_Å": 2.61, "mean_Å": 2.82}}, "charge_e": -1.29, "volume_Å³": 18.8, "moment_μB": 0.0}, "jump_Å": 3.15, "neighbours_left_behind": 7, "other_atoms_that_moved_over_1_Å": [], "band": [[0.0, 0.0], [0.3, 0.58], [0.9, 1.61], [1.4, 2.26], [2.0, 2.39], [2.3, 2.17], [2.7, 1.4], [3.0, 0.9], [3.1, 0.62], [3.1, 0.51]], "moved_with_spin": false, "rise_in_the_cell's_pressure_from_start_to_top_GPa": 0.65, "estimated_change_at_a_relaxed_volume_eV": {"barrier": 0.05}}}, {"hop": 4, "cell": 3, "between_sites_of": "Ta", "barrier_eV": {"r²SCAN": 1.05, "PBEsol": 1.08, "RPBE": 0.97}, "end_over_start_eV": {"r²SCAN": -0.54, "PBEsol": -0.33, "RPBE": -0.42}, "substitution_energy_eV": {"r²SCAN": 0.45, "PBEsol": 0.41, "RPBE": 0.34}, "binding_to_the_vacancy_eV": {"r²SCAN": -0.08, "PBEsol": 0.0, "RPBE": -0.01}, "activation_over_the_host's_own_atom_eV": {"r²SCAN": -0.28, "PBEsol": -0.26, "RPBE": -0.26}, "barrier_of_the_host's_own_atom_eV": {"r²SCAN": 1.41, "PBEsol": 1.34, "RPBE": 1.25}, "vacancy's_formation_energy_with_no_guest_eV": {"r²SCAN": 2.66, "PBEsol": 2.61, "RPBE": 2.42}, "log10_of_the_hop's_rate_per_s": {"100 °C": {"r²SCAN": -1.3, "PBEsol": -1.7, "RPBE": -0.3, "spread": 1.4}, "400 °C": {"r²SCAN": 5.3, "PBEsol": 5.1, "RPBE": 5.9, "spread": 0.8}}, "in_r²SCAN": {"with_no_vacancy": {"distance_from_the_site_Å": 0.1, "neighbours": {"Si": {"count": 4, "shortest_Å": 2.52, "mean_Å": 2.58}, "Ta": {"count": 5, "shortest_Å": 2.71, "mean_Å": 3.07}, "W": {"count": 5, "shortest_Å": 2.8, "mean_Å": 3.0}}, "charge_e": -0.63, "volume_Å³": 16.6, "moment_μB": 0.0}, "at_the_start": {"neighbours": {"Si": {"count": 4, "shortest_Å": 2.45, "mean_Å": 2.49}, "Ta": {"count": 4, "shortest_Å": 2.78, "mean_Å": 3.18}, "W": {"count": 5, "shortest_Å": 2.8, "mean_Å": 3.03}}, "charge_e": -0.69, "volume_Å³": 17.5, "moment_μB": 0.0, "atoms_near": "Si 1.07 -2.17 -0.43; Si 2.19 0.50 1.01; Si -2.36 -0.69 -0.45; Si -0.08 1.84 1.75; Ta -1.39 0.97 -2.21; W -1.74 -0.04 2.20; W 0.91 -1.75 2.15; W 1.03 -0.76 -2.63; W -2.40 1.93 0.31; Ta -1.08 -2.18 -2.07; Ta -1.71 -2.55 1.27; Si -0.65 3.15 -0.96; Ta 1.30 2.11 -2.33; W 1.68 2.95 0.31"}, "at_the_top": {"neighbours": {"Si": {"count": 3, "shortest_Å": 2.4, "mean_Å": 2.6}, "Ta": {"count": 2, "shortest_Å": 2.81, "mean_Å": 2.89}, "W": {"count": 5, "shortest_Å": 2.51, "mean_Å": 3.03}}, "charge_e": -0.62, "volume_Å³": 18.8, "moment_μB": 0.0, "atoms_near": "Si 0.98 0.54 2.12; Si -0.15 -2.45 0.11; W -0.18 -1.07 -2.26; Ta 0.15 2.05 -1.91; Si -1.29 1.63 2.08; W 0.57 2.76 0.87; Ta -2.42 0.66 -1.60; W 2.77 1.54 -0.24; W 2.27 -0.07 -2.29; W -0.13 -1.88 2.68; Si -1.78 2.90 -0.42; Si -3.41 -0.92 0.17; W 2.20 -2.51 -1.26"}, "moving_most_across_the_top": "the guest", "at_the_end": {"neighbours": {"Si": {"count": 3, "shortest_Å": 2.41, "mean_Å": 2.49}, "W": {"count": 9, "shortest_Å": 2.63, "mean_Å": 3.0}}, "charge_e": -0.59, "volume_Å³": 17.8, "moment_μB": 0.0}, "jump_Å": 2.73, "neighbours_left_behind": 8, "other_atoms_that_moved_over_1_Å": [], "band": [[0.0, 0.0], [0.1, 0.1], [0.4, 0.29], [1.3, 1.04], [1.9, 0.74], [2.5, -0.12], [2.7, -0.46]], "moved_with_spin": false, "rise_in_the_cell's_pressure_from_start_to_top_GPa": 0.04, "estimated_change_at_a_relaxed_volume_eV": {"barrier": 0.0}}}], "run_times": ["r²SCAN relaxations and elastic bands in our DFT code, for a hop into a vacancy, 2 runs (99 atoms): 34 to 38 s each on one H100.", "searches for lower electronic states, and single points in r²SCAN, PBEsol and RPBE, in our DFT code, 13 runs (99 to 100 atoms): 38 to 141 s each on one H200.", "a search for paths on the learned potential PET-MAD-S 1.6, 4 runs (99 atoms): 352 to 543 s each on 4 vCPUs (AMD EPYC, Intel Xeon).", "r²SCAN relaxations and elastic bands in our DFT code, for a hop into a vacancy, 6 runs (99 atoms): 30 to 39 s each on one H200.", "r²SCAN relaxations in our DFT code, of a guest on the host's site, 4 runs (100 atoms): 227 to 337 s each on 8 vCPUs (AMD EPYC).", "searches for lower electronic states, and single points in r²SCAN, PBEsol and RPBE, in our DFT code, 2 runs (99 to 100 atoms): 45 to 120 s each on one H100.", "r²SCAN relaxation of an element's crystal in our DFT code, 3 runs (1 to 2 atoms): 9 to 12 s each on 8 vCPUs (AMD EPYC).", "PBEsol relaxation of an element's crystal in our DFT code, 3 runs (1 to 2 atoms): 7 to 9 s each on 8 vCPUs (AMD EPYC).", "RPBE relaxation of an element's crystal in our DFT code, 3 runs (1 to 2 atoms): 8 to 9 s each on 8 vCPUs (AMD EPYC)."]}